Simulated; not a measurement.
{"formula": "C12H12N4O3", "space_group": "P-1", "property": "effective masses", "method": {"name": "r²SCAN+rVV10 without spin–orbit coupling or phonons, as the bare bands' conductivity masses, averaged over each edge's carriers at 300 K", "program": "The DFT code and BoltzTraP2 26.3.1"}, "notes": ["A carrier's mass is the harmonic mean over directions.", "The distance to the next band is the least at one k-point, among the states within 0.1 eV of the edge.", "Coordinates of k are in the reciprocal axes of the conventional cell.", "The remaining notes are on the crystal's structure and ground state.", "In a crystal of molecules, the gap in r²SCAN+rVV10 was typically 35 to 45% narrower than by G₀W₀ in our tests."], "caution": "Some of these results are doubtful; see the notes after them.", "values": {"electron_mass_mₑ": 2.2, "electron_masses_by_direction_mₑ": {"at 3° from [01−1]": 0.88, "at 6° from [011]": 6.8, "at 4° from the normal to the bc plane": 9.9}, "electron_density_of_states_mass_mₑ": 3.1, "effective_density_of_conduction_states_at_300_K_per_cm3": 1.3e+20, "conduction_bottom_at": "zone-boundary point k = (0.5, −0.5, 0)", "distance_to_the_next_conduction_band_eV": 0.32, "hole_mass_mₑ": 4.0, "hole_masses_by_direction_mₑ": {"along [011]": 1.9, "at 10° from [1−11]": 5.4, "at 18° from [110]": 25}, "hole_density_of_states_mass_mₑ": 6.0, "effective_density_of_valence_states_at_300_K_per_cm3": 3.6e+20, "valence_top_at": "near k = (0.26, 0.16, 0.35)", "distance_to_the_next_valence_band_eV": 0.09}, "structure": {"cell": {"a": 7.827, "b": 8.112, "c": 9.012, "alpha": 95.66, "beta": 100.22, "gamma": 100.52}, "sites": [["C", "2i", 0.0087, 0.0096, 0.196], ["C", "2i", 0.0104, 0.7158, 0.7538], ["C", "2i", 0.0829, 0.292, 0.394], ["C", "2i", 0.0676, 0.5611, 0.8037], ["C", "2i", 0.1029, 0.0169, 0.3438], ["C", "2i", 0.341, 0.4846, 0.1279], ["C", "2i", 0.3864, 0.1875, 0.131], ["C", "2i", 0.385, 0.7114, 0.5865], ["C", "2i", 0.4214, 0.3562, 0.1981], ["C", "2i", 0.421, 0.8793, 0.6522], ["C", "2i", 0.465, 0.07, 0.2056], ["C", "2i", 0.4628, 0.5935, 0.6604], ["H", "2i", 0.0173, 0.1058, 0.8833], ["H", "2i", 0.1094, 0.4064, 0.4745], ["H", "2i", 0.1475, 0.906, 0.381], ["H", "2i", 0.2216, 0.7079, 0.9989], ["H", "2i", 0.2559, 0.2998, 0.8097], ["H", "2i", 0.243, 0.2015, 0.6449], ["H", "2i", 0.2987, 0.1456, 0.0214], ["H", "2i", 0.2955, 0.6728, 0.4767], ["H", "2i", 0.365, 0.6085, 0.1958], ["H", "2i", 0.3637, 0.9731, 0.5941], ["H", "2i", 0.4352, 0.4622, 0.6106], ["H", "2i", 0.4758, 0.1484, 0.8159], ["O", "2i", 0.0149, 0.4217, 0.7255], ["O", "2i", 0.3121, 0.227, 0.7498], ["O", "2i", 0.4259, 0.9068, 0.1406], ["N", "2i", 0.0492, 0.8576, 0.8528], ["N", "2i", 0.1385, 0.1574, 0.4432], ["N", "2i", 0.1798, 0.588, 0.9408], ["N", "2i", 0.2448, 0.4555, 0.9928]], "relaxed_in": "r²SCAN+rVV10", "starting_structure": "a measured one from the Crystallography Open Database"}, "ground_state": {"method": "r²SCAN+rVV10", "program": "dft", "energy_above_hull_meV_per_atom": 246, "magnetic_order": "none"}, "notes_on_the_results": {"notes": ["The remaining notes are on the crystal's structure and ground state.", "Its volume ends 7% smaller than in the measured structure from which it began. The calculation leaves out thermal and zero-point expansion."], "on_the_method": {"known_error": "We have no test on crystals of molecules or on bands as narrow as its holes', whose masses depend strongly on the functional, and whose real carriers often hop as small polarons."}}, "run_times": {"this_property": ["r²SCAN+rVV10 single point with band energies, 6 runs (62 atoms, 18 k-points): from 10 s (bands at 1 k-point) to 76 s (bands at 290 k-points) on 16 vCPUs (Intel Xeon), summing to 4.2 min.", "BoltzTraP2, band interpolation and Boltzmann transport (62 atoms, 5 bands, 573 irreducible k-points): 5 s on 4 vCPUs (AMD EPYC).", "Together these used 67 vCPU-minutes."]}}